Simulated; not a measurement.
{"formula": "BiMg2SbO6", "space_group": "R3", "property": "Pockels effect", "method": {"name": "r²SCAN perturbation theory for χ⁽²⁾, the Raman tensors, the Born charges and the vibrations at Γ, in a clamped cell at 0 K and at low optical frequency", "program": "The DFT code, with our own scripts for combining those by Veithen, Gonze and Ghosez's formula", "known_error": "In our tests on ten bulk crystals with gaps over 1.5 eV in r²SCAN, a main entry was typically 16% from the measured one and 0.6 to 1.3 times it, but three or four times off against films of AlN and GaN, and other entries were rougher."}, "notes": ["r is in Voigt's notation, with x along a and z along c. Symmetry gives the entries that aren't listed, and all change sign in the inverted crystal.", "Each largest value is over all polarisations of the light and directions of the field. The field's sense, which isn't given, is the one that makes r positive, and its parts' signs follow that.", "A field E changes the refractive index n by −n³rE/2.", "Where a cation has a lone pair, as Pb, Bi and Sn can, r²SCAN can greatly overstate the polar distortion, as it did in PbTiO₃ and Sn₂P₂S₆.", "The tests that give the known error had no compound of Bi.", "The values leave out spin–orbit coupling.", "The remaining notes are on the crystal's structure and ground state.", "With spin–orbit coupling a gap in r²SCAN is usually too narrow, so it needn't be nearer the real one than the gap without."], "structure": {"cell": {"a": 5.369, "c": 14.557}, "sites": [["Bi", "3a", 0, 0, 0], ["Mg", "3a", 0, 0, 0.2142], ["Mg", "3a", 0, 0, 0.7261], ["Sb", "3a", 0, 0, 0.5196], ["O", "9b", 0.0004, 0.344, 0.7901], ["O", "9b", 0.0754, 0.7097, 0.2788]], "relaxed_in": "r²SCAN", "starting_structure": "a calculated one from the Alexandria database"}, "values": {"largest_r_pm_per_V": 2.54, "largest_n3r_pm_per_V": 23.7, "largest_n3r_over_the_permittivity_along_the_field_pm_per_V": 1.43, "of_the_largest_r": {"light_polarised": "at θ = 50° from z and φ = −12° from x", "field": "at θ = 79° from z and φ = 21° from x", "electrons_part_pm_per_V": -0.07, "ions_part_pm_per_V": 2.61, "clamped_permittivity_along_the_field": 16.6, "vibrations_that_give_most": [{"frequency_cm-1": 137, "part_pm_per_V": 2.09, "kinetic_energy": "53% on Bi, 23% on Sb and 19% on O"}, {"frequency_cm-1": 362, "part_pm_per_V": 0.98, "kinetic_energy": "50% on O, 37% on Mg and 12% on Sb"}]}, "r_pm_per_V": {"r33": -2.51, "r51": -1.46, "r11": -1.33, "r41": 0.92, "r13": 0.9, "r22": -0.06}, "electrons_parts_pm_per_V": {"r33": -0.8, "r51": 0.18, "r11": -0.08, "r41": 0.0, "r13": 0.18, "r22": 0.48}, "ions_parts_pm_per_V": {"r33": -1.72, "r51": -1.64, "r11": -1.26, "r41": 0.92, "r13": 0.72, "r22": -0.54}, "refractive_indices_for_light_polarised": {"across c": 2.106, "along c": 2.108}}, "ground_state": {"method": "r²SCAN", "program": "dft", "energy_above_hull_meV_per_atom": 48, "magnetic_order": "none"}, "notes_on_the_results": {"notes": ["The electrons' response keeps r²SCAN's own gap, which is about 3.1 eV on its k-mesh, though a mesh can miss the band edges. The cell is clamped, as above its acoustic resonances, so the part that a piezoelectric strain adds is left out.", "The product n³r is largest for about the same light and field as r.", "The ratio of n³r to the clamped permittivity along the field is largest for about the same light and field as r.", "The remaining notes are on the crystal's structure and ground state.", "Without spin–orbit coupling, a wide gap in r²SCAN of an oxide of Bi is typically within about 10% of the measured edge of absorption."]}, "run_times": {"this_property": ["r²SCAN DFPT Raman tensors and χ⁽²⁾ with their ground state (10 atoms, 3×3×3 k-mesh, 4×4×4 k-mesh for the density and further k-points of its own for the field's response): 60 s on 16 vCPUs (Intel Xeon).", "r²SCAN DFPT Γ-point phonons, permittivity and Born charges with their ground state (10 atoms, 98 k-points, further k-points of its own for the field's response): 15 s on 16 vCPUs (AMD EPYC).", "Together these used 20 vCPU-minutes."]}}